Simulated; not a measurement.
{"formula": "LaBiMn2O6", "space_group": "Pmc2_1", "property": "magnetic ground state among collinear orders", "method": {"name": "r²SCAN+U (U = 1.7 eV on Mn)", "program": "dft", "known_error": "On oxides and halides with a U in our tests, it told rightly whether a magnet has a net moment or is an antiferromagnet in 158 of 184, missed measured ordered moments by 0.3 μB on average, and gave an order to 10 of 11 that really have none. Its competing phases and elements may have used any of our builds. Put on one zero, their energies agreed within 0.13 meV per atom in nine of ten, but about one magnetic run in fifty ended in another state."}, "notes": ["The moments are spins alone, and a site's is that within a sphere whose radius is about 0.4 of its atom's shortest bond.", "The values with spin–orbit coupling rest on a further run, with no atom moved and the spins started along c. All the others leave it out.", "In our tests on oxides, the gap in r²SCAN with a U missed measured ones by 0.5 eV on average, and was about as often too wide as too narrow."], "caution": "Some of these results are doubtful; see the notes after them.", "values": {"magnetic_order": "ferromagnetic", "kind_of_order_is_decided_in_this_method": true, "net_moment_μB_per_formula_unit": 8.0, "magnetisation_T": 0.76, "site_moments_μB": {"Mn": 3.37}, "with_spin_orbit": {"sizes_of_spin_moments_μB": {"Mn": 3.37}, "net_spin_moment_μB_per_formula_unit": 7.99}, "without_it_on_the_same_k_points": {"sizes_of_spin_moments_μB": {"Mn": 3.37}, "net_spin_moment_μB_per_formula_unit": 8.0}, "list_of_orders": [{"order": "parallel spins", "energy_meV_per_magnetic_atom": 0}, {"order": "spins opposed in none of the Mn–Mn pairs at 3.80 Å, all at 3.86 Å and none at 4.00 Å", "energy_meV_per_magnetic_atom": 3.8}, {"order": "spins opposed in all of the Mn–Mn pairs at 3.80 Å, none at 3.86 Å and none at 4.00 Å", "energy_meV_per_magnetic_atom": 7.6}, {"order": "spins opposed in all of the Mn–Mn pairs at 3.80 Å, all at 3.86 Å and none at 4.00 Å", "energy_meV_per_magnetic_atom": 10.6}, {"order": "spins opposed in all of the Mn–Mn pairs at 3.80 Å, all at 3.86 Å and all at 4.00 Å", "energy_meV_per_magnetic_atom": 90}]}, "structure": {"cell": {"a": 7.655, "b": 5.497, "c": 5.834}, "sites": [["La", "2a", 0, 0.2396, 0], ["Bi", "2b", 0.5, 0.2589, 0.1255], ["Mn", "4c", 0.2519, 0.249, 0.5573], ["O", "2a", 0, 0.3286, 0.5736], ["O", "2b", 0.5, 0.1553, 0.5265], ["O", "4c", 0.2095, 0.0315, 0.2444], ["O", "4c", 0.2937, 0.4675, 0.8707]], "relaxed_in": "r²SCAN+U (U = 1.7 eV on Mn)", "starting_structure": "a calculated one from the Alexandria database"}, "ground_state": {"method": "r²SCAN+U", "program": "dft", "energy_above_hull_meV_per_atom": 21}, "notes_on_the_results": {"notes": ["By their coarse meshes of k-points, the list's energies can be several meV off.", "The pairs that O bridges at over 140° are Mn–O–Mn at 3.80 to 4.02 Å (148 to 154°).", "This is the lowest state found from 25 collinear starts. The list's distances and energies, per Mn, are from rougher runs with fewer k-points, on the structure relaxed from parallel spins. With the two compared states relaxed and with the full k-points, the best other state of short period (spins opposed in all of the pairs at 3.80 Å, all at 3.86 Å and none at 4.00 Å) lies 9.6 meV per Mn higher. An order that turns over less often, as with two layers up and two down, or unevenly, as with one spin in four, lies closer to parallel spins, at +3.4 meV per Mn with the full k-points, but isn't counted as the best other state. At least one more order whose period is longer than the shortest in its direction lies closer too, and isn't counted either. The gap depends on the magnetic order: on the k-points of the final runs in r²SCAN+U, an order with opposed spins at +9.6 meV per Mn has a gap about 1.1 eV wider than the given order's. The list leaves out further states, from +31 up.", "The electrons with a U may settle in several states, and this is the lowest that a search found in this cell."]}}